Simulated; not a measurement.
{"film": "amorphous SnO₂", "defect": "an oxygen vacancy", "series": "Oxygen vacancies in amorphous SnO₂, from site to site", "method": "Plane-wave PAW DFT in our DFT code, at the one k-point (¼, ¼, ¼) and at the film's own fixed lattice. r²SCAN found the structures, with the middle of a smooth cutoff at 330 eV in the searches and then at 540 eV. HSE06, DD-PBE0 and HISS are single points at those structures, at 510 eV. DD-PBE0 has 1/ε∞ = 0.259 of exact exchange, by the film's calculated ε∞, and HISS is a double range-separated hybrid. An even number of electrons was relaxed without spin, and then tested for a lower magnetic state in r²SCAN, but in the hybrids only at saddles with a narrow gap. \"HSE06, relaxed\" is no single point, but has each structure converged again in HSE06. At each charge DFT relaxed starting structures about the site, and for a full shell that stayed there a learned potential proposed more. The lowest form at the site was taken, which needn't be the lowest in the cell. Where hops were searched, it then settled, step by step, into any lower minimum that it reaches with its electrons kept, either over less than 0.2 eV or, if that minimum is no hop away, by a way no higher than its lowest hop. Values are for the settled form unless they say otherwise. A vacancy lies at that O site of the perfect film which is left over when all O are matched to those by the least movement, so it can move while trapped electrons stay on some of the same metals. An ionised one often settles at another site, and its main level then includes that move. Annealing, which wasn't done, would let an ionised one find lower sites and the glass close up further about it, and so raise its levels. Where no other start held two electrons, some moved metals or an O by 1 to 3 Å to make room for them, and how fast such a form arises is unknown. A formation energy has the Fermi level at the conduction edge, counts O from ½O₂ and H from ½H₂ at rest, and has Kumagai and Oba's correction for a charge's images. A level (q/q′) is the Fermi level at which those charges tie. Levels are counted from the same method's conduction edge in the perfect cell, with its atoms at rest, so a negative one is in the gap and a positive one in the band. That edge is at Γ, from a 2×2×2 mesh. Electrons that spread over more than a quarter of the atoms are the band's, and give no value. Atoms' shares and charges, lengths and harmonic wavenumbers are r²SCAN's. A free energy adds the ideal gas and three modes for each atom that comes or goes, and no other change in the film's vibrations or edges. To see whether the glass itself had relaxed, each full shell's form was undone, with any missing O put back in the best of up to 25 holes. A form one hop away wasn't, and may include such a gain. It's the end of one of the lowest few hops, and others may end lower. A metal counts as bonded to O and to H within 2.6 and 2.35 Å for Sn. A bond to O is broken or made if it passes that by 0.15 Å on both sides. Coordinates are in Å from the O, the vacant site, the H or the middle of two H.", "film's_making": "The film is modelled by 6 cubic and periodic cells of 156 atoms, with no surface and no hydrogen of their own. They're fully oxidised (Sn at +4), so no cation dopes them, and they have no carriers. A learned potential cooled each from a melt, at 30 K/ps from 1,900 to 700 K, at no pressure. r²SCAN relaxed the cells to zero pressure, though a cube keeps a shear stress, mostly of 1 to 2 GPa, and aged them: it put a vacancy (neutral, and +2) or a proton at each O, or a hydride beside each metal atom, relaxed, undid that and relaxed again, and kept forms that were over 0.04 eV lower with no O–O or metal–metal bond. A wider search can still find lower ones. A sputtered or ALD film isn't made so, and its structure may differ.", "known_errors": "A random sample of defects was repeated, across some tens of amorphous oxides of In or Sn with various other cations. At the same structures, 34 r²SCAN levels differed in VASP by 0.03 eV, and 70 formation energies by 0.05 (root mean squares; 2 and 4% of the gap). From each method's conduction edge, 136 levels lay on average 0.53 eV higher in r²SCAN than in the RPA with G₀W₀'s edge, and 0.38 higher in HSE06 (20 and 14% of G₀W₀'s gap). DD-PBE0's and HISS's differed from the RPA's by 2 and 4% of it (root mean squares), though their gaps are 19 and 23% wider. None of those was a one-electron level, or that of a hydroxyl's own search. The following tests are of the same methods in amorphous In–Ga–Zn oxides, and not in this film. At 34 sites r²SCAN's search was repeated with twice the effort and another seed. Of their 60 forms, 49 kept their energy within 0.05 eV. Seven came out lower, by up to 0.4 eV (about 30% of r²SCAN's gap), and four higher, by up to 0.75. Forms in five compositions were relaxed again in cells eight times as large, in r²SCAN at the lower cutoff and with no new search. Some bare vacancies then gave their electrons to the band, and fell by 0.4 to 1.5 eV (30% of r²SCAN's gap or more), so the small cell can hold forms that a film wouldn't. They were all three neutral ones whose filled level lay within 0.3 eV of the conduction edge, three of 13 from there to 0.7, and seven of nine at +1 within 0.6, but none of 13 deeper forms. With electrons kept at the defect, 39 levels moved by 0.05 eV (root mean square; 4% of that gap), and 81 formation energies by 0.06, but 20 others, in which more than five atoms move over 0.5 Å, by 0.18 (15%). Where the ionised vacancy barely stays at its site, how far it settles depends on the search. ", "lab_check": "Nothing that this method gives for defects in this film has been checked against measurements. Against six measured amorphous oxides with Sn or Mg, HSE06's gaps were on average 31% too narrow, and HISS's and DD-PBE0's 12 and 15% off (root mean squares). What follows is of the same method in oxides of In, Ga and Zn alone. We found no measured thermodynamic level or formation energy of this defect in an amorphous film, so those and their trends with composition are unchecked. In crystalline ZnO, each method makes the vacancy deep, with no stable +1 charge, as is observed. Its filled level's depth there was 32% (1.0 eV) less than its absorption peak's energy in HSE06, which misses our bar of 0.8 eV, and 9 to 11% less in DD-PBE0 and HISS. With no bar set, 53 neutral vacancies' filled levels in amorphous InGaZnO₄ were compared with the mean optical depths of states in two sorts of transistor, which were put down to vacancies only by comparison with DFT. On average HSE06's were 17 and 31% too shallow, DD-PBE0's 36 and 13% too deep, and HISS's within 15%. HSE06's gap of amorphous InGaZnO₄ is 21% under measured ones, and DD-PBE0's and HISS's are 8 to 9% over.", "cell": {"atoms": "Sn52 O104", "side_Å": 12.68, "film's_density_g/cm³": 6.41}, "site": "cell 1, site 82 (Sn3), an O that was chosen at random, apart from its cell's others", "that_O_in_the_perfect_film": {"its_metals_(and_how_many_O_each_has)": "Sn at 2.03 Å (5 O), Sn at 2.10 Å (6 O), Sn at 2.15 Å (6 O)", "Bader_charge_e": -1.28, "electron's_potential_energy_over_the_mean_at_O_eV": -0.52, "atoms_within_3.5_Å_xyz": "O 0.00 0.00 0.00; Sn 0.03 2.02 0.02; Sn -1.75 -0.91 0.72; Sn 1.43 -1.14 -1.13; O -1.99 1.06 1.38; O -0.26 -1.59 -2.22; O 2.74 -0.23 0.25; O 1.78 0.64 -2.08; O -2.67 0.06 -0.89; O 1.54 -2.65 0.23; O -0.88 -1.86 2.29; O -1.28 -2.80 -0.01; O 1.98 2.43 0.35; O 0.08 2.69 -1.90"}, "cell's_gap_eV": {"r²SCAN": 0.97, "HSE06": 1.98, "DD-PBE0": 2.77, "HISS": 2.97, "HSE06, relaxed": 2.14}, "calculated_static_permittivity_in_the_correction": 13.4, "charges": [{"charge": "+2", "starting_structures": "26, of which 5 went to another place or bonding", "has_settled_at_another_O_site": {"its_metals_(and_how_many_O_each_has)": "Sn at 2.01 Å (6 O), Sn at 2.09 Å (5 O), Sn at 2.11 Å (6 O)", "Bader_charge_e": -1.29, "electron's_potential_energy_over_the_mean_at_O_eV": 0.16}, "from_the_chosen_site_Å": 2.76, "film's_change": {"furthest_move": "O by 2.70 Å", "move_over_0.5_Å": "10 O and 5 Sn", "bonds_broken": "12 Sn–O", "bonds_made": "13 Sn–O"}, "atoms_within_3.5_Å_xyz": "Sn 0.55 1.55 -1.14; O 1.94 1.30 0.26; O -1.07 -2.10 -0.09; O -1.13 0.75 -1.97; O 1.86 -1.56 0.14; O -0.71 2.47 0.14; O -2.64 0.25 0.09; Sn 2.09 -0.16 1.65; O 1.33 0.23 -2.61; Sn -1.12 -1.19 -2.73; O 0.51 -2.29 -2.16; Sn 0.61 -3.14 -0.25; O 1.03 -0.82 3.09; Sn -2.69 2.18 -0.15", "formation_energy_eV": {"r²SCAN": 1.58, "HSE06": 1.25, "DD-PBE0": 1.93, "HISS": 1.9, "HSE06, relaxed": 1.38}, "of_which_the_images'_correction_in_r²SCAN_eV": 0.3, "a_lower_form_one_hop_away": {"hop": "the vacancy moves", "barrier_in_r²SCAN_eV": 1.1, "formation_energy_eV": {"r²SCAN": 1.08, "HSE06": 1.14, "DD-PBE0": 1.85, "HISS": 2.28, "HSE06, relaxed": 1.25}}, "formation_energy_at_the_chosen_site,_before_it_settles_eV": {"r²SCAN": 2.39, "HSE06": 2.27, "DD-PBE0": 2.97, "HISS": 3.4}}, {"charge": "+1", "starting_structures": "4, of which 2 gave electrons to the conduction band", "trapped_electrons": {"of_the_highest_filled_level": "Sn with 4 O has 35% (and gains 0.56 e)"}, "film's_change": {"furthest_move": "Sn by 0.64 Å", "move_over_0.5_Å": "1 Sn and 2 O", "bonds_broken": "1 Sn–O"}, "trapped_electrons'_Kohn–Sham_level_eV": {"r²SCAN": -0.72, "HSE06": -1.29, "DD-PBE0": -2.03, "HISS": -1.98, "HSE06, relaxed": -1.35}, "formation_energy_eV": {"r²SCAN": 3.71, "HSE06": 3.73, "DD-PBE0": 4.11, "HISS": 4.54, "HSE06, relaxed": 3.8}, "of_which_the_images'_correction_in_r²SCAN_eV": 0.1}, {"charge": "0", "starting_structures": "30, of which 4 gave electrons to the conduction band", "trapped_electrons": {"of_the_highest_filled_level": "Sn with 4 O has 34% (and gains 0.98 e)"}, "film's_change": {"furthest_move": "O by 0.49 Å"}, "atoms_within_3.5_Å_xyz": "Sn 0.09 1.78 -0.04; Sn -1.91 -0.98 0.73; Sn 1.67 -1.29 -1.43; O -0.23 -1.54 -2.06; O -0.56 -1.57 2.07; O 2.66 -0.27 0.16; O -2.12 0.96 1.43; O -2.65 0.06 -0.88; O 1.75 0.62 -2.13; O 1.61 -2.68 0.09; O -1.34 -2.85 0.02; O 2.01 2.46 0.33; O 0.12 2.74 -1.98", "trapped_electrons'_Kohn–Sham_level_eV": {"r²SCAN": -0.53, "HSE06": -1.04, "DD-PBE0": -1.76, "HISS": -1.58, "HSE06, relaxed": -1.17}, "formation_energy_eV": {"r²SCAN": 3.58, "HSE06": 3.39, "DD-PBE0": 3.42, "HISS": 3.83, "HSE06, relaxed": 3.39}, "a_lower_form_one_hop_away": {"hop": "the vacancy moves", "barrier_in_r²SCAN_eV": 0.83, "formation_energy_eV": {"r²SCAN": 3.31, "HSE06": 3.1, "DD-PBE0": 3.14, "HISS": 3.53, "HSE06, relaxed": 3.09}}}], "level_(+2/0)_from_the_conduction_edge_eV": {"r²SCAN": 1.0, "HSE06": 1.07, "DD-PBE0": 0.75, "HISS": 0.97, "HSE06, relaxed": 1.0}, "that_level_with_the_lower_forms_one_hop_away_eV": {"r²SCAN": 1.11, "HSE06": 0.98, "DD-PBE0": 0.64, "HISS": 0.63, "HSE06, relaxed": 0.92}, "stable_charge_at_the_conduction_edge,_before_any_hop": {"r²SCAN": "+2", "HSE06": "+2", "DD-PBE0": "+2", "HISS": "+2", "HSE06, relaxed": "+2"}, "those_methods_agree_on_it": true, "levels_with_every_charge_at_the_chosen_site_eV": {"(+2/0)": {"r²SCAN": 0.6, "HSE06": 0.56, "DD-PBE0": 0.23, "HISS": 0.22}, "(+2/+1)": {"r²SCAN": 1.32, "HSE06": 1.47, "DD-PBE0": 1.14, "HISS": 1.14}, "(+1/0)": {"r²SCAN": -0.13, "HSE06": -0.34, "DD-PBE0": -0.68, "HISS": -0.71, "HSE06, relaxed": -0.41}}, "correlation_energy_U_there,_the_second_electron's_level_less_the_first's_eV": {"r²SCAN": -1.46, "HSE06": -1.81, "DD-PBE0": -1.82, "HISS": -1.85}, "notes": ["At charge +2, the film doesn't go back once the defect is undone, but in r²SCAN stays 0.10 eV over where it began."], "note_on_the_runs": "A run of rough relaxations has up to four, with the time of all and the steps of the longest.", "run_times": ["rough r²SCAN relaxations of a search, in our DFT code, 43 runs (155 to 156 atoms): 56 to 1,329 s each on 4 vCPUs (AMD EPYC, Intel Xeon).", "relaxations with a learned potential, and not DFT, 2 runs (155 atoms): 6 to 7 s each on one shared H100.", "r²SCAN relaxation and single point, in our DFT code, 6 runs (155 to 156 atoms): 168 to 833 s each on 8 vCPUs (AMD EPYC, Intel Xeon).", "single points in HSE06, DD-PBE0, HISS, with the search for lower states, in our DFT code, 5 runs (155 to 156 atoms): 46 to 117 s each on one H100.", "HSE06 relaxation and single point, in our DFT code, 5 runs (155 to 156 atoms): 19 to 55 s each on one H100.", "the molecule O₂ in each method, in our DFT code (2 atoms): 82 s on one H200.", "r²SCAN force constants by finite differences, in our DFT code (156 atoms): 522 s on 8 vCPUs (Intel Xeon).", "single points in r²SCAN, HSE06, DD-PBE0, HISS, with the search for lower states, in our DFT code (156 atoms): 149 s on one H100.", "single points in HSE06, with the search for lower states, in our DFT code (156 atoms): 34 s on one H100."]}